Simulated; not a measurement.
{"formula": "Ce2Mo2C3", "space_group": "C2/m", "property": "surface energy and work function", "of": {"face": "(1 0 0)", "terminations": ["Ce, with Mo at 0.61 Å beneath it as cut", "C, with Ce at 1.14 Å beneath it as cut"]}, "method": {"name": "r²SCAN on a slab", "program": "dft", "known_error": "In our r²SCAN tests, work functions were 0.2 eV too low on average and up to 0.7 (37 faces of 16 crystals), and five elements' mean surface energies within 21% of measurement; compounds' are untested."}, "notes": ["The slab has no spin, so any moment that Ce would take up at the face is left out.", "The surface stress is rough: in our test on one face of a metal, it went from 0.8 to 1.9 N/m with the mesh and the thickness.", "The cut breaks 20.7 Ce–Mo (3.40 Å), 10.4 Ce–C (2.62 Å), 5.2 Ce–Ce (3.33 Å) and 5.2 Mo–C (2.04 Å) bonds per nm², for the two new faces together.", "The slab's two sides differ, so its energy and stress are their means, and any pair of numbers is in the order of the terminations.", "The slab is bare and stoichiometric. A learned potential (PET-OMat) chose its cut and starting positions, from which r²SCAN relaxed it, with its middle held. A reconstruction may have been missed, and no other thickness was tried.", "The remaining notes are on the crystal's structure and ground state.", "r²SCAN leaves the 4f electron of trivalent Ce at the Fermi level, which can make an insulator a metal. A partly filled 4f shell has several states in r²SCAN, and a calculation can end in one that is up to 0.1 eV per atom above the lowest."], "caution": "The crystal's structure or ground state is in some doubt; see the notes after the results.", "structure": {"cell": {"a": 12.16, "b": 3.352, "c": 5.765, "beta": 115.28}, "sites": [["Ce", "4i", 0.3964, 0, 0.196], ["Mo", "4i", 0.1592, 0, 0.3244], ["C", "2a", 0, 0, 0], ["C", "4i", 0.2524, 0, 0.7387]], "relaxed_in": "r²SCAN", "starting_structure": "a calculated one from the Materials Project", "slab": {"atoms": 21, "thickness_A": 16.5, "surface_cell": {"a": 3.35, "b": 5.76, "gamma": 90.0}}}, "values": {"mean_surface_energy_J_per_m2": 2.09, "work_function_eV": [3.27, 4.13], "mean_tensile_surface_stress_averaged_over_directions_N_per_m": 0.3, "outer_atoms_move_out_from_slab_middle_A": [{"Ce": -0.08}, {"C": -0.33}]}, "ground_state": {"method": "r²SCAN", "program": "dft", "energy_above_hull_meV_per_atom": 0, "magnetic_order": "none"}, "notes_on_the_results": {"notes": ["Another cut of this face gives 2.09 J/m².", "The remaining notes are on the crystal's structure and ground state.", "Learned potentials relaxed some other structures of this formula and put them higher, and DFT didn't calculate them, so one may still be lower."]}, "run_times": {"this_property": ["The learned potential PET-OMat, first guess at the structure, which DFT may not use (7 atoms): 7 s on 4 vCPUs (Intel Xeon).", "The learned potential PET-OMat, screening and relaxations of candidate slabs, 3 runs (at most 112 atoms): from 36 s (1 face) to 3.3 min (14 faces) on 16 vCPUs (AMD EPYC), summing to 4.8 min.", "r²SCAN relaxation in a fixed cell, 4 runs (cell with vacuum): from 26 s (21 atoms, 77 k-points, 6 steps) to 2.5 min (21 atoms, 66 k-points, 7 steps) on 16 vCPUs, summing to 7.5 min.", "r²SCAN single point, 8 runs: from 27 s (7 atoms, 2,040 k-points) to 2.0 min (42 atoms, 85 k-points, cell with vacuum) on 16 vCPUs (Intel Xeon), summing to 8.1 min.", "Together these used 5.4 vCPU-hours.", "These runs were for 4 cuts of its faces together."]}}